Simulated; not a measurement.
{"formula": "Ca2PdCu3Ge4", "space_group": "P-4m2", "property": "optical response and colour of a metal", "method": {"name": "r²SCAN", "program": "dft", "known_error": "In our tests on 21 metals, its reflectance near 633 nm missed the measured one by 4 percentage points in the median, but by 19 to 28 in copper, TiN and AuAl₂, and in an earlier test by 38 in VN."}, "notes": ["The spectrum is that of independent particles, without local fields or spin–orbit coupling. The free electrons' damping isn't calculated, but taken as 0.1 eV. The transitions between bands are smeared by 0.1 eV, and their lifetimes, which would smooth peaks and dips, are left out.", "A reflectance is a flat surface's at normal incidence, and the colour is that of its mirror reflection in daylight. They and ε are means over polarisations. The film is free-standing and has that mean ε, and the sunlight is AM1.5G. The sphere is far smaller than the wavelength, and a value for a range is a mean over photon energy. The dip is the lowest clear local minimum from 390 to 750 nm, and its place is only rough.", "r²SCAN puts the filled d bands of Cu too high, so any transitions from them begin too low, in a true metal by some tenths of an eV.", "The lowest plasmon is taken as the first energy at which ε₁ rises through zero with an ε₂ under 2, or under 5 if that zero is sharp. The strongest peak of energy loss can lie far higher. Over 8 eV ε₁ often grazes zero, so the plasmon can be many eV wide, and another zero could have counted. Its energy hasn't been tested against measurement."], "structure": {"cell": {"a": 4.188, "c": 10.066}, "sites": [["Ca", "2g", 0, 0.5, 0.2497], ["Pd", "1a", 0, 0, 0], ["Cu", "1b", 0.5, 0.5, 0], ["Cu", "2g", 0, 0.5, 0.6306], ["Ge", "1c", 0.5, 0.5, 0.5], ["Ge", "1d", 0, 0, 0.5], ["Ge", "2g", 0, 0.5, 0.8678]], "relaxed_in": "r²SCAN", "starting_structure": "a calculated one from the Alexandria database"}, "values": {"unscreened_plasma_energy_of_free_electrons_eV": 5.65, "least_unscreened_plasma_energy_over_polarisations_eV": 4.34, "polarisation_of_plasmon_and_onset": "across c", "lowest_plasmon_eV": 14.67, "interband_onset_eV": null, "reflectance_percent": {"450 nm": 34, "550 nm": 65, "633 nm": 73, "650 nm": 74}, "permittivity_at_633_nm": {"ε1": -12, "ε2": 9.8}, "dip_in_reflectance": {"wavelength_nm": 430, "reflectance_percent": 29}, "interband_ε2": {"0.5 eV": 64, "0.75 eV": 41, "1 eV": 26, "1.25 eV": 28, "1.5 eV": 19, "2 eV": 8.9, "3 eV": 7.2, "5 eV": 7.8}, "plasmonic_quality_−ε1/ε2_at_633_nm": 1.3, "colour_CIELAB": {"L*": 85, "a*": -4, "b*": 27, "C*": 27}, "sunlight_absorbed_by_an_opaque_piece_percent": 31, "daylight_through_a_10_nm_film_percent": 44, "width_of_hyperbolic_range_eV": 0.0, "absorption_of_a_small_sphere_in_water_um2_per_um3": {"400 to 700 nm": 30, "700 to 1350 nm": 4.0}, "mean_interband_ε2_from_800_to_2500_nm": 33}, "ground_state": {"method": "r²SCAN", "program": "dft", "energy_above_hull_meV_per_atom": 49, "magnetic_order": "none"}, "notes_on_the_results": {"notes": ["The free electrons' plasma energy is 5.65 eV (6.2 across c and 4.3 along c). The plasmon is given for light polarised across c, where the crystal conducts best. That polarisation's ε₁ first rises through zero at 2.82 eV, but with an ε₂ of 5.2 that is too damped to count as a plasmon. The lowest zero that is sharp, or has little loss, is the plasmon at 14.67 eV.", "Up to 8 eV, the mean ε₂ of the transitions between bands has a local peak of 9.7 at 3.6 eV. For light polarised across c, the ε₂ of the transitions between bands is already over 1 at 0.3 eV, the lowest energy that is looked at, so no onset is given. A clear window, in which it stays under 1 just above the plasmon, is looked for only where the plasmon lies under 5 eV.", "At 633 nm, by axis, ε is −13 + 8.7i across c and −9.9 + 12i along c. Depending on the polarisation, it reflects 77% across c and 66% along c, a contrast of 10 points by the unrounded values.", "Between 0.5 and 5 eV, a small sphere of it in water absorbs with its most prominent peak at 2.64 eV, where its cross-section for each volume is 57 μm² per μm³ and ε is −3.3 + 4.6i for the polarisation that absorbs most. The sphere's plasmon needs ε₁ near −3.5 and a small ε₂.", "From 3.29 eV to 4.79 eV, ε₁ is negative for one polarisation and positive for another, and that is the widest of several such stretches. But to count as hyperbolic it has to be larger in size than ε₂ in both, and no such range is 0.05 eV wide. Within that stretch it comes nearest at 3.74 eV, where ε is −1.4 + 9.3i across c and 1.6 + 10i along c."]}, "run_times": {"this_property": ["r²SCAN single point with independent-particle optics (10 atoms, 384 k-points, 192-point k-mesh for the optics, 146 bands, k·p interpolation between the k-points): 63 s on 4 vCPUs (AMD EPYC)."]}}